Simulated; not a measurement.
{"series": "dissociative adsorption, as the face changes (reaction: In(CH₃)₃(g) → In(CH₃)₂* + CH₃*; crystal: Ge; cover of the other sites: H)", "what_changes": "the face", "about": "These values are gathered from the members' own records, and the series may have further members that aren't given here. A pair of members is compared in the methods that have both. The methods disagree on it if two put it in opposite orders, each by more than any stated margin, and it's otherwise too close to tell if one is within that margin. Signs are counted likewise. A percentage is null where the mean size is within the margin. Agreement between methods doesn't show that they're right.", "quantities": [{"quantity": "the adsorption energy, in eV", "methods_and_checks": ["Plane-wave PAW DFT on slabs in the DFT code, with no zero-point terms. A learned potential proposed the structures, r²SCAN+rVV10 converged them, and any other method is a single point on those. This sort of step missed our check against measurements. Against 3 measured activation energies of hydrides' and HCl's sticking on Si(001) and Ge(001), with zero-point terms added and the lowest of our mechanisms for each, r²SCAN+rVV10 was off by 0.33 eV on average (98% of their mean size), and too low in each. On the same structures the error was 0.26 eV (77%) in HSE06-D3(BJ), 0.21 eV (62%) in rev-vdW-DF2, 0.19 eV (57%) in RPBE. An apparent activation energy of sticking is only a rough measure of the saddle's energy from the gas. RPBE has no dispersion term, so can put a state that dispersion binds, as it does a large adsorbed molecule, far too high. The methods' agreement is therefore also counted without it. A value “on a cluster” is a hybrid's on the slab, corrected to the named method on a cluster that is cut from it, and so isn't independent of that hybrid's."], "members": [{"member": "(001)-2×1, at the two atoms of one dimer (bare Ge and bare Ge)", "r²SCAN+rVV10": -0.83, "HSE06-D3(BJ)": -0.92, "rev-vdW-DF2": -0.65, "RPBE": 0.19, "ωB97M-V on a cluster": -0.85}, {"member": "(110), at two bonded surface atoms (bare Ge and bare Ge)", "r²SCAN+rVV10": -0.73, "HSE06-D3(BJ)": -0.82, "rev-vdW-DF2": -0.57, "RPBE": 0.14, "ωB97M-V on a cluster": -0.79}], "agreement": {"margin": 0.03, "all methods but RPBE and ωB97M-V on a cluster": {"on_each_member's_sign": {"agree": 2, "disagree": 0}, "on_each_pair's_order": {"agree": 1, "disagree": 0}}, "all methods": {"on_each_member's_sign": {"agree": 0, "disagree": 2}, "on_each_pair's_order": {"agree": 0, "disagree": 1}}, "HSE06-D3(BJ) against r²SCAN+rVV10": {"on_each_member's_sign": {"agree": 2, "disagree": 0}, "on_each_pair's_order": {"agree": 1, "disagree": 0}, "mean_difference": -0.09, "mean_absolute_difference_as_percent_of_the_mean_size": 11.5, "mean_absolute_difference_in_changes_between_members_as_percent_of_their_mean_size": 0.0}, "rev-vdW-DF2 against r²SCAN+rVV10": {"on_each_member's_sign": {"agree": 2, "disagree": 0}, "on_each_pair's_order": {"agree": 1, "disagree": 0}, "mean_difference": 0.17, "mean_absolute_difference_as_percent_of_the_mean_size": 21.8, "mean_absolute_difference_in_changes_between_members_as_percent_of_their_mean_size": 20.0}, "RPBE against r²SCAN+rVV10": {"on_each_member's_sign": {"agree": 0, "disagree": 2}, "on_each_pair's_order": {"agree": 0, "disagree": 1}, "mean_difference": 0.945, "mean_absolute_difference_as_percent_of_the_mean_size": 121.2, "mean_absolute_difference_in_changes_between_members_as_percent_of_their_mean_size": 150.0}, "ωB97M-V on a cluster against r²SCAN+rVV10": {"on_each_member's_sign": {"agree": 2, "disagree": 0}, "on_each_pair's_order": {"agree": 1, "disagree": 0}, "mean_difference": -0.04, "mean_absolute_difference_as_percent_of_the_mean_size": 5.1, "mean_absolute_difference_in_changes_between_members_as_percent_of_their_mean_size": 40.0}}}, {"quantity": "the reaction energy, in eV", "methods_and_checks": ["Plane-wave PAW DFT on slabs in the DFT code, with no zero-point terms. A learned potential proposed the structures, r²SCAN+rVV10 converged them, and any other method is a single point on those. This sort of step missed our check against measurements. Against 3 measured activation energies of hydrides' and HCl's sticking on Si(001) and Ge(001), with zero-point terms added and the lowest of our mechanisms for each, r²SCAN+rVV10 was off by 0.33 eV on average (98% of their mean size), and too low in each. On the same structures the error was 0.26 eV (77%) in HSE06-D3(BJ), 0.21 eV (62%) in rev-vdW-DF2, 0.19 eV (57%) in RPBE. An apparent activation energy of sticking is only a rough measure of the saddle's energy from the gas. RPBE has no dispersion term, so can put a state that dispersion binds, as it does a large adsorbed molecule, far too high. The methods' agreement is therefore also counted without it. A value “on a cluster” is a hybrid's on the slab, corrected to the named method on a cluster that is cut from it, and so isn't independent of that hybrid's."], "members": [{"member": "(001)-2×1, at the two atoms of one dimer (bare Ge and bare Ge)", "r²SCAN+rVV10": -2.53, "HSE06-D3(BJ)": -2.68, "rev-vdW-DF2": -2.13, "RPBE": -1.45, "ωB97M-V on a cluster": -2.63}, {"member": "(110), at two bonded surface atoms (bare Ge and bare Ge)", "r²SCAN+rVV10": -2.53, "HSE06-D3(BJ)": -2.68, "rev-vdW-DF2": -2.08, "RPBE": -1.19, "ωB97M-V on a cluster": -2.6}], "agreement": {"margin": 0.03, "all methods but RPBE and ωB97M-V on a cluster": {"on_each_member's_sign": {"agree": 2, "disagree": 0}, "on_each_pair's_order": {"agree": 0, "disagree": 0, "too_close_to_tell": 1}}, "all methods": {"on_each_member's_sign": {"agree": 2, "disagree": 0}, "on_each_pair's_order": {"agree": 0, "disagree": 0, "too_close_to_tell": 1}}, "HSE06-D3(BJ) against r²SCAN+rVV10": {"on_each_member's_sign": {"agree": 2, "disagree": 0}, "on_each_pair's_order": {"agree": 0, "disagree": 0, "too_close_to_tell": 1}, "mean_difference": -0.15, "mean_absolute_difference_as_percent_of_the_mean_size": 5.9, "mean_absolute_difference_in_changes_between_members_as_percent_of_their_mean_size": null}, "rev-vdW-DF2 against r²SCAN+rVV10": {"on_each_member's_sign": {"agree": 2, "disagree": 0}, "on_each_pair's_order": {"agree": 0, "disagree": 0, "too_close_to_tell": 1}, "mean_difference": 0.425, "mean_absolute_difference_as_percent_of_the_mean_size": 16.8, "mean_absolute_difference_in_changes_between_members_as_percent_of_their_mean_size": null}, "RPBE against r²SCAN+rVV10": {"on_each_member's_sign": {"agree": 2, "disagree": 0}, "on_each_pair's_order": {"agree": 0, "disagree": 0, "too_close_to_tell": 1}, "mean_difference": 1.21, "mean_absolute_difference_as_percent_of_the_mean_size": 47.8, "mean_absolute_difference_in_changes_between_members_as_percent_of_their_mean_size": null}, "ωB97M-V on a cluster against r²SCAN+rVV10": {"on_each_member's_sign": {"agree": 2, "disagree": 0}, "on_each_pair's_order": {"agree": 0, "disagree": 0, "too_close_to_tell": 1}, "mean_difference": -0.085, "mean_absolute_difference_as_percent_of_the_mean_size": 3.4, "mean_absolute_difference_in_changes_between_members_as_percent_of_their_mean_size": null}}}]}